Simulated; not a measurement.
{"formula": "Ba8AuBi5", "space_group": "I-4", "property": "band gap", "method": {"name": "HSE06, without phonons or spin–orbit coupling, but for the values that name the coupling", "program": "dft", "known_error": "In our tests on 56 compounds of Tl, Pb or Bi, HSE06 without spin–orbit coupling missed the measured gap by 0.5 eV on average, and was usually too wide."}, "notes": ["HSE06's band edges were sought on its k-mesh, at points where the ground state's bands lie at or near their edges, and where its own levels pointed to a narrower gap. So a place that symmetry doesn't fix is usually taken from those bands, and is only rough.", "The change that spin–orbit coupling makes to the gap is from HSE06 made self-consistent with it.", "The gap with the coupling is the one to compare with measurement.", "In our tests on 16 gaps under 4 eV, HSE06 with the coupling was 0.2 eV narrower than measured on average, and it can be 1 eV narrower in an ionic crystal.", "Coordinates of k are in the reciprocal axes of the conventional cell.", "The remaining notes are on the crystal's structure and ground state.", "The ground state's two gaps alone don't show whether spin–orbit coupling has inverted the bands."], "caution": "Some of these results are doubtful; see the notes after them.", "values": {"band_gap_eV": 1.02, "gap_type": "indirect", "valence_top_at": "near k = (0.29, 0.04, 0)", "conduction_bottom_at": "zone-boundary point k = (0.5, 0, 0.5)", "least_direct_gap_eV": 1.17, "least_direct_gap_at": "near k = (0.21, 0.38, 0.5)", "band_gap_with_spin_orbit_eV": 0.56, "least_direct_gap_with_spin_orbit_eV": 0.66}, "structure": {"cell": {"a": 10.54, "c": 10.526}, "sites": [["Ba", "8g", 0.074, 0.181, 0.3108], ["Ba", "8g", 0.074, 0.3264, 0.9501], ["Au", "2a", 0, 0, 0], ["Bi", "2c", 0, 0.5, 0.25], ["Bi", "8g", 0.1281, 0.2514, 0.6291]], "relaxed_in": "r²SCAN+rVV10", "starting_structure": "a calculated one from the Alexandria database"}, "ground_state": {"method": "r²SCAN+rVV10", "program": "dft", "energy_above_hull_meV_per_atom": 11, "band_gap_eV": 0.79, "band_gap_with_spin_orbit_eV": 0.36, "magnetic_order": "none"}, "notes_on_the_results": {"notes": ["In so narrow a gap the coupling may have inverted the bands, which this calculation doesn't check."]}, "run_times": {"this_property": ["HSE06 single point with band energies, 3 runs (14 atoms): from 21 s (2×2×2 k-mesh, bands at 3 k-points) to 51 s (3×3×3 k-mesh, bands at 6 k-points) on 16 vCPUs (AMD EPYC), summing to 99 s.", "HSE06+SOC single point with band energies (14 atoms, 16 k-points, bands at 4 k-points): 4.4 min on 32 vCPUs (AMD EPYC).", "Together these used 2.8 vCPU-hours."]}}